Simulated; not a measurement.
{"material": "Rh(001) on IrO₂(110) (rutile structure)", "family": "metal films on metallic oxides", "design": {"metal": "Rh(001)", "substrate": "IrO2(110)"}, "interface": "Rh(001) on IrO₂(110) (rutile structure)", "metal_structure": "fcc", "model": "A clean film on a clean face, at 0 K. It is strained to a common cell with at least six of its atoms to a layer, and never to a smaller one or a multiple of that, even where the two lattices match, so it usually meets the face at many different sites. The work of adhesion is the work to part them, or twice the metal's surface energy if that is less. The contact angle follows from it by the Young–Dupré equation.", "method": "r²SCAN+rVV10 with PAW at 450 eV, in the DFT code. The learned potential PET-MAD searched for the face's reconstruction and the film's placing, and DFT relaxed the lowest that it found, with the ceramic's lower half held and the film's outer layers rigid. There is no dipole correction. Each material's crystal and surface energy, and an insulator's band edges, were calculated once beforehand, and aren't among this design's timed runs.", "check_against_measurements": {"summary": "No measurement of wetting was found for these crystals, so the values are unchecked. On insulating oxides and halides, the same method's changes were 0.73 J/m² off, against 0.84 for predicting none.", "properties": {}}, "known_limit": "There is no Hubbard U, and no spin unless the metal is a magnet, so the oxide's metal ions at the cut face may be poorly described.", "work_of_adhesion_J_per_m2": 2.84, "work_to_part_J_per_m2": 2.84, "work_to_part_before_sides_relax_J_per_m2": 3.6, "work_to_part_by_PET_MAD_J_per_m2": 2.2, "contact_angle_degrees": 94, "metal_surface_energy_J_per_m2": 3.08, "ceramic_surface_energy_mean_of_both_faces_J_per_m2": 2.08, "first_layer_above_highest_ceramic_atom_angstrom": 1.49, "first_layer_to_nearest_ceramic_atom": {"Rh–O": {"least_angstrom": 1.88, "mean_angstrom": 2.24}, "Rh–Ir": {"least_angstrom": 2.68, "mean_angstrom": 2.96}}, "in_the_top_angstrom_of_a_cell_of_the_bare_face": "1 O", "area_angstrom2": 79.9, "film_principal_strains": [0.0609, -0.0453], "angle_as_laid_between_film_shortest_in_plane_bond_and_face_shortest_repeat_degrees": 24.0, "k_mesh": [4, 2, 1], "crystals": ["IrO₂ is indexed in P42/mnm, with a = 4.473 Å, c = 3.159 Å, as DFT relaxed it. It started from the Crystallography Open Database's entry 2101854, which PET-MAD relaxed first."], "structure_relaxed_by_PET_MAD": {"cell_angstrom": [[0.0, -6.318, 0.0], [12.652, -3.159, 0.0], [0.0, 0.0, 26.94]], "elements": ["O", "O", "O", "O", "O", "O", "O", "O", "O", "O", "O", "O", "Ir", "Ir", "Ir", "Ir", "Ir", "Ir", "Ir", "Ir", "O", "O", "O", "O", "O", "O", "O", "O", "O", "O", "O", "O", "O", "O", "O", "O", "Ir", "Ir", "Ir", "Ir", "Ir", "Ir", "Ir", "Ir", "O", "O", "O", "O", "O", "O", "O", "O", "O", "O", "O", "O", "O", "O", "O", "O", "Ir", "Ir", "Ir", "Ir", "Ir", "Ir", "Ir", "Ir", "O", "O", "O", "O", "Rh", "Rh", "Rh", "Rh", "Rh", "Rh", "Rh", "Rh", "Rh", "Rh", "Rh", "Rh", "Rh", "Rh", "Rh", "Rh", "Rh", "Rh", "Rh", "Rh", "Rh", "Rh", "Rh", "Rh", "Rh", "Rh", "Rh", "Rh", "Rh", "Rh", "Rh", "Rh", "Rh", "Rh", "Rh", "Rh", "Rh", "Rh", "Rh", "Rh", "Rh", "Rh", "Rh", "Rh"], "positions_angstrom": [[3.166, -6.317, 5.5], [3.166, -3.158, 5.5], [9.492, -6.317, 5.5], [9.492, -3.158, 5.5], [1.216, -4.738, 6.649], [1.216, -1.579, 6.649], [7.542, -4.738, 6.649], [7.542, -7.897, 6.649], [5.125, -4.738, 6.635], [5.125, -1.579, 6.635], [11.451, -4.738, 6.635], [11.451, -7.897, 6.635], [6.334, -6.318, 6.73], [6.334, -3.158, 6.73], [0.008, -3.158, 6.73], [0.008, -6.318, 6.73], [3.17, -4.738, 6.664], [3.17, -1.579, 6.664], [9.496, -4.738, 6.664], [9.496, -7.897, 6.664], [3.17, -6.318, 7.898], [3.17, -3.159, 7.898], [9.496, -6.318, 7.898], [9.496, -3.159, 7.898], [6.288, -6.318, 8.64], [6.288, -3.159, 8.64], [12.614, -6.318, 8.64], [12.614, -3.159, 8.64], [4.373, -4.739, 9.856], [4.373, -1.58, 9.856], [10.699, -4.739, 9.856], [10.699, -7.898, 9.856], [1.953, -4.739, 9.856], [1.953, -1.58, 9.856], [8.279, -4.739, 9.856], [8.279, -7.898, 9.856], [3.163, -6.318, 9.856], [3.163, -3.159, 9.856], [9.489, -6.318, 9.856], [9.489, -3.159, 9.856], [6.326, -4.739, 9.856], [6.326, -1.58, 9.856], [0.0, -1.58, 9.856], [0.0, -4.739, 9.856], [6.366, -6.33, 11.112], [6.408, -3.141, 11.104], [0.049, -3.142, 11.122], [0.051, -6.324, 11.121], [3.044, -6.324, 11.789], [3.12, -3.16, 11.792], [9.407, -6.324, 11.779], [9.413, -3.159, 11.789], [1.182, -4.712, 13.362], [1.191, -1.583, 13.392], [7.498, -4.706, 13.188], [7.5, -7.882, 13.469], [5.1, -4.738, 12.865], [5.104, -1.531, 13.019], [11.409, -4.722, 12.99], [11.4, -7.893, 12.878], [6.295, -6.28, 13.153], [6.26, -3.14, 13.136], [12.585, -6.305, 13.172], [12.594, -3.137, 13.182], [3.157, -4.74, 12.998], [3.157, -1.585, 13.0], [9.464, -4.735, 12.981], [9.451, -7.907, 13.0], [3.11, -6.335, 14.21], [3.426, -3.164, 14.231], [9.534, -6.326, 14.131], [9.566, -3.186, 14.258], [5.228, -9.344, 15.531], [3.946, -6.338, 15.968], [2.766, -10.004, 16.01], [8.519, -10.29, 15.87], [7.279, -7.852, 15.68], [6.312, -11.77, 15.602], [12.05, -11.766, 15.802], [10.987, -9.277, 15.72], [9.695, -12.915, 15.991], [14.045, -10.196, 15.545], [13.074, -14.029, 15.34], [4.552, -10.823, 17.697], [3.361, -8.169, 17.684], [2.161, -5.597, 17.66], [7.937, -12.158, 17.661], [6.781, -9.575, 17.633], [5.706, -7.085, 17.633], [11.519, -13.766, 17.572], [10.271, -11.046, 17.703], [9.127, -8.476, 17.673], [13.7, -12.46, 17.701], [12.576, -9.955, 17.664], [5.092, -8.917, 19.546], [3.942, -6.332, 19.546], [2.792, -10.066, 19.546], [8.543, -10.353, 19.546], [7.393, -7.768, 19.546], [6.242, -11.502, 19.546], [11.993, -11.789, 19.546], [10.843, -9.204, 19.546], [9.693, -12.938, 19.546], [14.294, -10.64, 19.546], [13.144, -14.374, 19.546], [4.517, -10.784, 21.44], [3.367, -8.199, 21.44], [2.217, -5.614, 21.44], [7.968, -12.22, 21.44], [6.818, -9.635, 21.44], [5.667, -7.05, 21.44], [11.418, -13.656, 21.44], [10.268, -11.071, 21.44], [9.118, -8.486, 21.44], [13.719, -12.507, 21.44], [12.568, -9.922, 21.44]]}, "structure_relaxed_by_DFT": {"cell_angstrom": [[0.0, -6.318, 0.0], [12.652, -3.159, 0.0], [0.0, 0.0, 26.94]], "elements": ["O", "O", "O", "O", "O", "O", "O", "O", "O", "O", "O", "O", "Ir", "Ir", "Ir", "Ir", "Ir", "Ir", "Ir", "Ir", "O", "O", "O", "O", "O", "O", "O", "O", "O", "O", "O", "O", "O", "O", "O", "O", "Ir", "Ir", "Ir", "Ir", "Ir", "Ir", "Ir", "Ir", "O", "O", "O", "O", "O", "O", "O", "O", "O", "O", "O", "O", "O", "O", "O", "O", "Ir", "Ir", "Ir", "Ir", "Ir", "Ir", "Ir", "Ir", "O", "O", "O", "O", "Rh", "Rh", "Rh", "Rh", "Rh", "Rh", "Rh", "Rh", "Rh", "Rh", "Rh", "Rh", "Rh", "Rh", "Rh", "Rh", "Rh", "Rh", "Rh", "Rh", "Rh", "Rh", "Rh", "Rh", "Rh", "Rh", "Rh", "Rh", "Rh", "Rh", "Rh", "Rh", "Rh", "Rh", "Rh", "Rh", "Rh", "Rh", "Rh", "Rh", "Rh", "Rh", "Rh", "Rh"], "positions_angstrom": [[3.166, -6.317, 5.5], [3.166, -3.158, 5.5], [9.492, -6.317, 5.5], [9.492, -3.158, 5.5], [1.216, -4.738, 6.649], [1.216, -1.579, 6.649], [7.542, -4.738, 6.649], [7.542, -7.897, 6.649], [5.125, -4.738, 6.635], [5.125, -1.579, 6.635], [11.451, -4.738, 6.635], [11.451, -7.897, 6.635], [6.334, -6.318, 6.73], [6.334, -3.158, 6.73], [0.008, -3.158, 6.73], [0.008, -6.318, 6.73], [3.17, -4.738, 6.664], [3.17, -1.579, 6.664], [9.496, -4.738, 6.664], [9.496, -7.897, 6.664], [3.17, -6.318, 7.898], [3.17, -3.159, 7.898], [9.496, -6.318, 7.898], [9.496, -3.159, 7.898], [6.288, -6.318, 8.64], [6.288, -3.159, 8.64], [12.614, -6.318, 8.64], [12.614, -3.159, 8.64], [4.373, -4.739, 9.856], [4.373, -1.58, 9.856], [10.699, -4.739, 9.856], [10.699, -7.898, 9.856], [1.953, -4.739, 9.856], [1.953, -1.58, 9.856], [8.279, -4.739, 9.856], [8.279, -7.898, 9.856], [3.163, -6.318, 9.856], [3.163, -3.159, 9.856], [9.489, -6.318, 9.856], [9.489, -3.159, 9.856], [6.326, -4.739, 9.856], [6.326, -1.58, 9.856], [0.0, -1.58, 9.856], [0.0, -4.739, 9.856], [6.371, -6.326, 11.088], [6.397, -3.142, 11.088], [0.061, -3.147, 11.096], [0.04, -6.324, 11.101], [3.037, -6.313, 11.785], [3.138, -3.154, 11.788], [9.399, -6.329, 11.77], [9.423, -3.152, 11.783], [1.191, -4.71, 13.337], [1.195, -1.582, 13.359], [7.513, -4.7, 13.092], [7.527, -7.873, 13.421], [5.109, -4.72, 12.85], [5.115, -1.519, 12.998], [11.415, -4.736, 12.931], [11.422, -7.885, 12.821], [6.302, -6.259, 13.176], [6.288, -3.128, 13.13], [12.589, -6.309, 13.188], [12.599, -3.139, 13.139], [3.17, -4.729, 12.98], [3.173, -1.577, 12.977], [9.472, -4.735, 12.941], [9.475, -7.899, 12.975], [3.08, -6.335, 14.179], [3.419, -3.141, 14.204], [9.531, -6.308, 14.1], [9.564, -3.196, 14.212], [5.132, -9.193, 15.586], [3.973, -6.391, 15.896], [2.774, -10.118, 15.955], [8.503, -10.325, 15.78], [7.314, -7.829, 15.574], [6.283, -11.644, 15.698], [12.051, -11.793, 15.75], [10.982, -9.288, 15.7], [9.718, -12.965, 15.942], [14.042, -10.292, 15.44], [13.113, -14.108, 15.357], [4.558, -10.865, 17.647], [3.366, -8.234, 17.621], [2.193, -5.648, 17.614], [7.962, -12.219, 17.614], [6.802, -9.61, 17.582], [5.715, -7.148, 17.577], [11.517, -13.783, 17.537], [10.282, -11.08, 17.643], [9.137, -8.528, 17.607], [13.718, -12.499, 17.649], [12.597, -9.992, 17.62], [5.105, -8.959, 19.482], [3.955, -6.374, 19.482], [2.805, -10.108, 19.482], [8.556, -10.395, 19.482], [7.406, -7.81, 19.482], [6.256, -11.544, 19.482], [12.006, -11.831, 19.482], [10.856, -9.246, 19.482], [9.706, -12.98, 19.482], [14.307, -10.682, 19.482], [13.157, -14.415, 19.482], [4.53, -10.826, 21.376], [3.38, -8.241, 21.376], [2.23, -5.656, 21.376], [7.981, -12.261, 21.376], [6.831, -9.677, 21.376], [5.68, -7.092, 21.376], [11.432, -13.697, 21.376], [10.281, -11.113, 21.376], [9.131, -8.528, 21.376], [13.732, -12.549, 21.376], [12.582, -9.964, 21.376]]}, "run_times": ["search of a film's placings with PET-MAD (116 atoms): 111 s on 16 vCPUs (AMD EPYC).", "r²SCAN+rVV10 relaxation of a slab, 5 runs (44 to 116 atoms): 24 to 454 s each on 16 vCPUs (AMD EPYC, Intel Xeon)."]}